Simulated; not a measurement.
{"formula": "Ca2MgScSe4", "space_group": "P2/m", "property": "optical response and colour of a metal", "method": {"name": "r²SCAN", "program": "dft", "known_error": "In our tests on 21 metals, its reflectance near 633 nm missed the measured one by 4 percentage points in the median, but by 19 to 28 in copper, TiN and AuAl₂, and in an earlier test by 38 in VN."}, "notes": ["The spectrum is that of independent particles, without local fields or spin–orbit coupling. The free electrons' damping isn't calculated, but taken as 0.1 eV. The transitions between bands are smeared by 0.1 eV, and their lifetimes, which would smooth peaks and dips, are left out.", "A reflectance is a flat surface's at normal incidence, and the colour is that of its mirror reflection in daylight. They and ε are means over polarisations. The film is free-standing and has that mean ε, and the sunlight is AM1.5G. The sphere is far smaller than the wavelength, and a value for a range is a mean over photon energy. The dip is the lowest clear local minimum from 390 to 750 nm, and its place is only rough.", "The lowest plasmon is taken as the first energy at which ε₁ rises through zero with an ε₂ under 2, or under 5 if that zero is sharp. The strongest peak of energy loss can lie far higher."], "structure": {"cell": {"a": 6.982, "b": 3.997, "c": 6.988, "beta": 109.37}, "sites": [["Ca", "1a", 0, 0, 0], ["Ca", "1f", 0, 0.5, 0.5], ["Mg", "1e", 0.5, 0.5, 0], ["Sc", "1g", 0.5, 0, 0.5], ["Se", "2m", 0.2718, 0, 0.7578], ["Se", "2n", 0.2686, 0.5, 0.2557]], "relaxed_in": "r²SCAN", "starting_structure": "a calculated one from the Alexandria database"}, "values": {"unscreened_plasma_energy_of_free_electrons_eV": 2.89, "least_unscreened_plasma_energy_over_polarisations_eV": 2.63, "polarisation_of_plasmon_and_onset": "in the direction in which the crystal conducts best", "lowest_plasmon_eV": 1.28, "interband_onset_eV": null, "width_of_clear_window_above_plasmon_eV": 0.11, "reflectance_percent": {"450 nm": 16, "550 nm": 13, "633 nm": 10, "650 nm": 10}, "permittivity_at_633_nm": {"ε1": 3.6, "ε2": 0.98}, "dip_in_reflectance": {"wavelength_nm": 690, "reflectance_percent": 9}, "interband_ε2": {"0.5 eV": 0.96, "0.75 eV": 0.39, "1 eV": 0.35, "1.25 eV": 1.4, "1.5 eV": 2.8, "2 eV": 0.87, "3 eV": 0.2, "5 eV": 7.0}, "colour_CIELAB": {"L*": 43, "a*": -2, "b*": -7, "C*": 8}, "sunlight_absorbed_by_an_opaque_piece_percent": 75, "daylight_through_a_10_nm_film_percent": 88, "width_of_hyperbolic_range_eV": 0.22, "absorption_of_a_small_sphere_in_water_um2_per_um3": {"400 to 700 nm": 2.8, "700 to 1350 nm": 13}, "mean_interband_ε2_from_800_to_2500_nm": 1.1}, "ground_state": {"method": "r²SCAN", "program": "dft", "energy_above_hull_meV_per_atom": 59, "magnetic_order": "none"}, "notes_on_the_results": {"notes": ["The free electrons' plasma energy is 2.89 eV (3.3 along b, 2.7 at 53° from a and 2.6 at 34° from c). The plasmon is given for light polarised in the direction in which the crystal conducts best. With the transitions between bands, the lowest plasmon lies at 1.28 eV, where that polarisation's ε₁ rises through zero and ε₂, with the free electrons' part, is 0.89.", "Up to 8 eV, the mean ε₂ of the transitions between bands has local peaks of 2.8 at 1.5 eV and 8.9 at 6.2 eV. For light polarised in the direction in which the crystal conducts best, the ε₂ of the transitions between bands is already over 1 at 0.3 eV, the lowest energy that is looked at, so no onset is given. But it falls under 1 higher up. Counting only energies below 5 eV, it stays there longest from 1.64 eV, and that stretch ends at 3.38 eV. It stays under 1 from the plasmon up to 1.39 eV, which is a clear window of 0.11 eV.", "At 633 nm, depending on the polarisation, the reflectance runs from 8 to 14%, a contrast of 6 points.", "Between 0.5 and 5 eV, a small sphere of it in water absorbs with its most prominent peak at 1.07 eV, where its cross-section for each volume is 41 μm² per μm³ and ε is −3.5 + 1.0i for the polarisation that absorbs most. The sphere's plasmon needs ε₁ near −3.5 and a small ε₂.", "From 1.00 eV to 1.22 eV the crystal is hyperbolic: ε₁ is negative for one polarisation and positive for another, and in both larger in size than ε₂. The loss matters least at 1.15 eV, where ε is −2.0 + 0.84i along b and 1.8 + 0.77i at 12° from c. Its lower end is set by the positive ε₁, and just beyond it ε is 1.3 + 1.4i at 33° from a. Its upper end is set by the negative ε₁, and just beyond it ε is −0.71 + 0.80i along b."]}, "run_times": {"this_property": ["r²SCAN single point with independent-particle optics (8 atoms, 336 k-points, 168-point k-mesh for the optics, 121 bands, k·p interpolation between the k-points): 83 s on 4 vCPUs (AMD EPYC)."]}}